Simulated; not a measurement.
{"series": "Selective deposition: Si(nPr)(OMe)₃ [trimethoxy(propyl)silane] on each surface", "what_changes": "the surface", "about": "These values are gathered from the members' own records, and the series may have further members that aren't given here. A pair of members is compared in the methods that have both. The methods disagree on it if two put it in opposite orders, each by more than any stated margin, and it's otherwise too close to tell if one is within that margin. Signs are counted likewise. A percentage is null where the mean size is within the margin. Agreement between methods doesn't show that they're right.", "quantities": [{"quantity": "the whole molecule's adsorption energy, in eV", "methods_and_checks": ["Plane-wave PAW DFT on slabs in the DFT code. Learned potentials proposed the structures, r²SCAN+rVV10 converged them, and any other method is a single point on those. Energies have no zero-point terms. The fastest of the searched reactions is taken for each member, by transition-state theory at 250 °C and 10 Pa, so its sort can change along the series. No rate can exceed the gas's collisions with a site. A star marks what is bound to the surface, and an amorphous face is one small patch, whose sites may not be typical. A product can fall back until its by-product leaves, or until a further step uses it up, which is assumed to take a second. An H atom that splits off an arriving molecule on a metal is assumed not to return. This method's transition states missed our check against measurements: r²SCAN+rVV10 put 18 of 19, mostly of small molecules on silicon and metals, lower against the gas than experiments do, and was off by 0.38 eV on average (76% of their mean size, or 3.7 decades in a rate at 250 °C), and rev-vdW-DF2 by 0.30 eV (59%). A second check judged r²SCAN+rVV10's mean errors by pass marks that we fixed beforehand. Its measurements are mostly of small molecules, and its desorptions mostly of weakly bound ones, near 200 K. The 55 free-energy barriers to desorption from metals were 22% off, mostly too high, which passes, but is no better than guessing one value for all (rev-vdW-DF2 was 30% off, mostly too low, and misses). Without Au and Ag r²SCAN+rVV10's error is 32%, which would miss. The 31 on bare oxides and graphite were 18% off, which passes (rev-vdW-DF2 was 29% off, and misses). The 20 prefactors of desorption were 1.5 decades off, mostly too high, which only just passes, but is no better than guessing one value for all. The 16 free-energy barriers to a first reaction on metals were 26% off, mostly too low, which misses (rev-vdW-DF2 was 26% off, mostly too low, and misses). The 14 free-energy barriers to a layer's decomposition on metals were 51% off, mostly too high, which misses, and is no better than guessing one value for all (rev-vdW-DF2 was 50% off, and misses). The worst was four times too high, in a perfect layer that left its fragments no free site, and 3 more layers gave no value. The 10 chances that a precursor reacts at a collision were 4.2 decades off, too high in 8, which misses, and is no better than guessing one value for all (rev-vdW-DF2 was 4.0 decades off, too high in 8, and misses). About half of those references are our estimates from the dose that saturates a face, whereas the calculation is for its best site. The 12 chances that H₂ or CH₄ reacts at a collision with a metal were 1.6 decades off, too high in 12, which passes (rev-vdW-DF2 was 1.0 decades off, too high in 10, and passes). The 43 full layers' densities were 27% off, which misses. On metals the outcome was right for 42 of 43 molecules that react on heating, and 18 of 27 that leave whole, which misses. Another 5 of its slowest cases hadn't ended. No rate was checked for a precursor of Mo, Ru or Hf, on a native oxide, or for any precursor on a layer. These are calculated steps on ideal slabs, and no forecast of whether or where a film grows, even where the methods agree. A rule that we built on such steps called 22 of 50 published cases of selective deposition rightly (44%), where always saying “no selectivity” gets 25."], "members": [{"member": "AlN(0001), with NH₂ on three in four of the top Al atoms and NH₃ on the rest", "r²SCAN+rVV10": -0.82, "rev-vdW-DF2": -0.72, "optB88-vdW": -0.99, "HSE06-D3(BJ)": -0.8}, {"member": "Cu₂O(100) with 5.6 bridging OH per nm² (a model of copper's native oxide)", "r²SCAN+rVV10": -1.13, "optB88-vdW": -1.18, "HSE06-D3(BJ)": -1.2}, {"member": "Si(100)-(2×1), with one H on each dimer atom", "note": "Our H-terminated Si(100) is taken to keep all its H, but a dimer's loss of H₂ costs only 2.2 eV on average in r²SCAN+rVV10. So a hot face has some bare dimers, whose reactions are left out, and can outweigh those that are given.", "r²SCAN+rVV10": -0.48, "rev-vdW-DF2": -0.5, "optB88-vdW": -0.71, "HSE06-D3(BJ)": -0.63, "ωB97M-V": -0.6}, {"member": "TiN(111), with a full layer of O in the places of the next N, and H on one O in three", "note": "One of the face's protons moved to, or well towards, another atom under the bound molecule. The binding includes that, and no barrier to it was searched for. Our oxidised TiN ends in a closed, ordered layer, in which each O is bonded to three Ti, with no terminal OH or open Ti. In r²SCAN+rVV10 at 250 °C, eight inhibitors reacted 3 to 26 decades more slowly on it than on our amorphous TiO₂, so a real, disordered oxide on TiN may be far more reactive.", "r²SCAN+rVV10": -1.26, "rev-vdW-DF2": -1.17, "optB88-vdW": -1.44}, {"member": "amorphous HfO₂ with 6.7 OH per nm²", "r²SCAN+rVV10": -1.54, "rev-vdW-DF2": -1.2, "optB88-vdW": -1.58, "HSE06-D3(BJ)": -1.63, "ωB97M-V": -1.67}, {"member": "amorphous MoO₃ with 4.1 OH per nm² (a model of molybdenum's native oxide)", "note": "D3's coefficients for Mo switch near these structures, by a step of about 0.18 eV for each such atom, so HSE06-D3(BJ)'s values are less sure.", "r²SCAN+rVV10": -1.1, "rev-vdW-DF2": -0.98, "optB88-vdW": -1.21, "HSE06-D3(BJ)": -1.09, "ωB97M-V": -1.04}, {"member": "amorphous SiO₂ with 4.1 OH per nm²", "r²SCAN+rVV10": -1.42, "rev-vdW-DF2": -1.36, "HSE06-D3(BJ)": -1.54, "ωB97M-V": -1.47}, {"member": "amorphous Si₃N₄ with 4.3 NH₂ and 4.3 NH per nm²", "rev-vdW-DF2": -0.81, "optB88-vdW": -1.1, "HSE06-D3(BJ)": -0.98, "ωB97M-V": -1.02}, {"member": "amorphous Ta₂O₅ with 4.7 OH per nm²", "r²SCAN+rVV10": -1.62, "rev-vdW-DF2": -1.33, "optB88-vdW": -1.71, "ωB97M-V": -1.74}, {"member": "amorphous TiO₂ with 4.1 OH per nm²", "r²SCAN+rVV10": -1.39, "rev-vdW-DF2": -1.17, "optB88-vdW": -1.49, "HSE06-D3(BJ)": -1.49, "ωB97M-V": -1.43}, {"member": "amorphous WO₃ with 4.1 OH per nm² (a model of tungsten's native oxide)", "note": "D3's coefficients for W switch near these structures, by a step of about 0.13 eV for each such atom, so HSE06-D3(BJ)'s values are less sure.", "r²SCAN+rVV10": -1.26, "rev-vdW-DF2": -1.13, "optB88-vdW": -1.41, "HSE06-D3(BJ)": -1.22, "ωB97M-V": -1.26}, {"member": "bare Co(0001)", "note": "Its cell is the wider one.", "r²SCAN+rVV10": -1.5, "rev-vdW-DF2": -1.16, "optB88-vdW": -1.34}, {"member": "bare Cu(111)", "note": "Its cell is the wider one.", "r²SCAN+rVV10": -1.28, "rev-vdW-DF2": -0.89, "optB88-vdW": -1.09}, {"member": "bare Mo(110)", "note": "The bound molecule has a bond far longer than in the gas (Si–O, by 22%), so it's only loosely called whole.", "r²SCAN+rVV10": -2.03, "rev-vdW-DF2": -1.76, "optB88-vdW": -1.78}, {"member": "bare Pt(111)", "r²SCAN+rVV10": -1.49, "rev-vdW-DF2": -1.08, "optB88-vdW": -1.28}, {"member": "bare Ru(0001)", "r²SCAN+rVV10": -1.86, "rev-vdW-DF2": -1.43, "optB88-vdW": -1.58}, {"member": "bare TiN(100)", "note": "The bound molecule comes within 2.8 Å of its periodic image, so its energy includes that contact.", "r²SCAN+rVV10": -2.31, "rev-vdW-DF2": -1.92, "optB88-vdW": -2.13}, {"member": "bare W(110)", "note": "The bound molecule has a bond far longer than in the gas (Si–O, by 26%), so it's only loosely called whole.", "r²SCAN+rVV10": -2.41, "rev-vdW-DF2": -2.03, "optB88-vdW": -2.0}, {"member": "bare cubic TaN(100), distorted", "note": "Our TaN(100) has only three planes, which may be too few. ", "r²SCAN+rVV10": -3.26, "rev-vdW-DF2": -2.81, "optB88-vdW": -3.03}, {"member": "hydroxylated monoclinic ZrO₂(-111), with 4.5 bridging OH per nm²", "note": "The face has rearranged under the bound molecule, in that 1 of its Zr–O bonds parted. The binding includes that, and no barrier to it was searched for.", "r²SCAN+rVV10": -2.24, "rev-vdW-DF2": -1.83, "optB88-vdW": -2.02, "HSE06-D3(BJ)": -2.48, "ωB97M-V": -2.33}, {"member": "methylated amorphous SiO₂ (a model of SiOCH), with 2.8 Si–CH₃ and 1.4 OH per nm²", "r²SCAN+rVV10": -1.0, "rev-vdW-DF2": -0.93, "optB88-vdW": -1.26, "HSE06-D3(BJ)": -1.11, "ωB97M-V": -1.05}]}, {"quantity": "the energy of the fastest reaction's top, from the reactants, in eV"}, {"quantity": "the fastest reaction's barrier from the bound molecule, in eV"}, {"quantity": "the fastest reaction's effective free-energy barrier G at 250 °C and 10 Pa, in eV, such that its rate for a site is (kT/h) exp(−G/kT)"}]}